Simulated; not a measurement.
{"formula": "Sr3BiAs", "space_group": "Pmmn", "property": "Seebeck coefficient against doping and temperature", "of": {"carriers": "holes"}, "method": {"name": "Boltzmann equation at a constant relaxation time, on HSE06's bands with spin–orbit coupling, as our own script fitted them to its levels and r²SCAN's", "program": "The DFT code and BoltzTraP2 26.3.1", "known_error": "In our tests on 16 doped crystals with gaps under 1 eV in r²SCAN, it missed 66 measured coefficients by 20 μV/K in the median, and nine in ten by under 70. Our checks add no k-points between the lines that a note describes, so a value can occasionally be off by several times what they show, above all where many bands cross near an edge, as in a supercell."}, "notes": ["Each mass is that of one parabolic band with as many holes and the same conductivity or Seebeck coefficient. Those are of the holes alone, and count the undoped crystal's own among them.", "The values without an axis are for grains of all orientations side by side.", "While one sign of carrier conducts, the coefficient depends on how the relaxation time changes with energy, and not on its length. The second set of values has scattering in proportion to the density of states, which in doped crystals missed measurements by more, nearly always falling short, and sometimes had the wrong sign.", "Doping only moves the Fermi level in the static crystal's bands, which is crude at 10²¹ per cm³. Phonon drag and polarons are left out, and whether the crystal can be so doped or so heated isn't calculated.", "The remaining notes are on the crystal's structure and ground state.", "Without spin–orbit coupling, the gap in r²SCAN+rVV10 of a compound of Pb, Bi or Po can be far wider than the real one, as it is in PbTe and Bi₂Te₃.", "With spin–orbit coupling a gap in r²SCAN+rVV10 is usually too narrow, so it needn't be nearer the real one than the gap without."], "caution": "Some of these results are doubtful; see the notes after them.", "structure": {"origin_choice": 2, "cell": {"a": 4.816, "b": 7.645, "c": 9.748}, "sites": [["Sr", "2a", 0.25, 0.25, 0.0714], ["Sr", "4e", 0.25, 0.012, 0.6596], ["Bi", "2b", 0.25, 0.75, 0.1524], ["As", "2a", 0.25, 0.25, 0.3938]], "relaxed_in": "r²SCAN+rVV10", "starting_structure": "a guess, made by putting other elements into another crystal's structure, and relaxing or resizing it with learned potentials"}, "values": {"net_doping_per_cm3": [1e+18, 1e+19, 1e+20, 1e+21], "seebeck_coefficient_microvolt_per_K": {"300 K": [469, 275, 101, 48], "600 K": [558, 361, 174, 81], "900 K": [433, 428, 241, 109]}, "seebeck_coefficient_with_scattering_by_density_of_states_microvolt_per_K": {"300 K": [415, 223, 65, -39], "600 K": [499, 303, 114, -28], "900 K": [155, 350, 163, 4]}, "seebeck_coefficient_by_axis_microvolt_per_K": {"a": {"300 K": [460, 265, 91, 86], "600 K": [557, 360, 180, 123], "900 K": [483, 449, 267, 146]}, "b": {"300 K": [479, 285, 110, 12], "600 K": [561, 363, 172, 36], "900 K": [515, 415, 222, 64]}, "c": {"300 K": [460, 265, 92, 1], "600 K": [538, 341, 151, 39], "900 K": [-146, 384, 210, 84]}}, "conductivity_over_relaxation_time_1e18_per_ohm_m_s": {"300 K": [0.041, 0.41, 3.7, 13], "600 K": [0.032, 0.32, 2.8, 13], "900 K": [0.028, 0.23, 2.1, 12]}, "conductivity_over_relaxation_time_by_axis_1e18_per_ohm_m_s": {"a": {"300 K": [0.055, 0.54, 4.5, 19], "600 K": [0.04, 0.39, 3.4, 21], "900 K": [0.036, 0.3, 2.8, 20]}, "b": {"300 K": [0.06, 0.6, 5.9, 19], "600 K": [0.05, 0.5, 4.6, 18], "900 K": [0.04, 0.35, 3.2, 16]}, "c": {"300 K": [0.0092, 0.09, 0.75, 1.4], "600 K": [0.0065, 0.064, 0.54, 1.6], "900 K": [0.0088, 0.041, 0.36, 1.5]}}, "undoped_seebeck_coefficient_microvolt_per_K": {"600 K": -347, "900 K": -262}, "undoped_seebeck_coefficient_with_scattering_by_density_of_states_microvolt_per_K": {"600 K": -654, "900 K": -397}, "undoped_seebeck_coefficient_by_axis_microvolt_per_K": {"a": {"600 K": -310, "900 K": -176}, "b": {"600 K": -35, "900 K": 10}, "c": {"600 K": -822, "900 K": -678}}, "undoped_conductivity_over_relaxation_time_1e18_per_ohm_m_s": {"600 K": 0.00056, "900 K": 0.02}, "undoped_conductivity_over_relaxation_time_by_axis_1e18_per_ohm_m_s": {"a": {"600 K": 0.00067, "900 K": 0.023}, "b": {"600 K": 0.00058, "900 K": 0.02}, "c": {"600 K": 0.00043, "900 K": 0.018}}, "undoped_carriers_of_each_sign_per_cm3": {"600 K": 5400000000000000.0, "900 K": 2.8e+17}, "fermi_level_below_the_valence_band_top_eV": {"300 K": [-0.08, -0.01, 0.08, 0.28], "600 K": [-0.22, -0.09, 0.04, 0.25], "900 K": [-0.38, -0.21, -0.02, 0.22]}, "conductivity_mass_in_electron_masses": {"300 K": [0.68, 0.69, 0.76, 2.1], "600 K": [0.87, 0.88, 0.99, 2.1], "900 K": [1.2, 1.2, 1.3, 2.3]}, "seebeck_mass_in_electron_masses": {"300 K": [0.83, 0.83, 0.79, 1.6], "600 K": [0.82, 0.82, 0.82, 1.4], "900 K": [0.94, 0.95, 0.98, 1.3]}, "highest_power_factor_over_relaxation_time_1e10_W_per_m_K2_s": {"300 K": 4.4, "600 K": 8.8, "900 K": 15}, "doping_at_that_power_factor_per_cm3": {"300 K": 5e+19, "600 K": 1e+21, "900 K": 8e+20}, "seebeck_coefficient_at_that_power_factor_microvolt_per_K": {"300 K": 152, "600 K": 81, "900 K": 117}, "with_a_coefficient_of_at_least_100_microvolt_per_K": {"highest_power_factor_over_relaxation_time_1e10_W_per_m_K2_s": {"600 K": 8.6}, "doping_at_that_power_factor_per_cm3": {"600 K": 1e+20}, "seebeck_coefficient_at_that_power_factor_microvolt_per_K": {"600 K": 166}}, "gap_of_these_bands_eV": 0.89}, "ground_state": {"method": "r²SCAN+rVV10", "program": "dft", "energy_above_hull_meV_per_atom": 0, "magnetic_order": "none"}, "notes_on_the_results": {"notes": ["The bands are r²SCAN's, corrected by a fit to HSE06's own levels at 50 k-points. Near the edges the fit misses a point that is left out of it by about 17 meV, on average.", "The bands have a gap of 0.89 eV, against a gap of 0.81 eV in r²SCAN with spin–orbit coupling. HSE06 was made self-consistent on a thin k-mesh, which can widen a narrow gap by about 0.05 eV.", "Within 0.3 eV of their top, the valence bands have maxima at the zone-boundary point k = (0, 0, 0.5) (one valley) and at a point near k = (0, 0.25, 0.5) (2 valleys, 0.30 eV lower). Here k is in the reciprocal axes of the conventional cell. Valleys with a barrier of under 15 meV between them count as one. Where two bands cross, the interpolation can make the crossing look like a valley.", "The sums count the calculated bands' states within 1.2 eV of the band edges, with BoltzTraP2's limit on the Fermi function's argument (fd._FD_XMAX) set to 60. For the second set, our script finds the mean squared velocity at each energy in bins of 0.005 meV, on up to eight randomly shifted k-meshes.", "BoltzTraP2 interpolated the bands from 363 k-points that symmetry leaves distinct, and misses further points near the edges by about 1 meV. The crystal's lattice planes lie up to 9.7 Å apart, so each k-point near a band edge was put on a line of 12 across the zone, at right angles to those planes. As a check, the sums were repeated with lines of half as many, and with a Fourier series that is smoother from one line to the next, each time with other random shifts. That changes the given tables of Seebeck coefficients and conductivities by 2% or less, with a coefficient's size taken as at least 86 μV/K and at most 500.", "The undoped crystal's own electrons and holes change the coefficient by 10 μV/K or more up to 10¹⁸ per cm³ at 900 K, and the second set's often at heavier doping and lower temperature too. Those values hang on the gap, and on giving electrons and holes the same relaxation time.", "The undoped values hang on the gap, and the coefficient above all on the assumption that electrons and holes have the same relaxation time. At 600 K they hold only for a perfect crystal, since a real one's defects can outnumber so few carriers. At 300 K so few carriers cross the gap that they aren't given.", "The highest power factor is sought among the dopings of 10¹⁷ to 10²¹ per cm³ that give the coefficient the carriers' own sign, and leave the Fermi level within 0.5 eV of the gap. At 600 K it is still rising at one of those limits. At 600 K its coefficient is under 100 μV/K in size, so the carriers' own conduction of heat would leave a poor thermoelectric.", "The remaining notes are on the crystal's structure and ground state.", "Learned potentials relaxed some other structures of this formula and put them higher, and DFT didn't calculate them, so one may still be lower."]}, "run_times": {"this_property": ["r²SCAN single point, 2 runs (10 atoms): 10 s (45 k-points) and 26 s (108 k-points) on 4 vCPUs (AMD EPYC).", "r²SCAN single point with band energies, 2 runs (10 atoms, 45 k-points): 13 s (bands at 15 k-points) and 21 s (bands at 55 k-points) on 4 vCPUs (AMD EPYC).", "r²SCAN+SOC single point with band energies, 6 runs (10 atoms, 45 k-points): from 9 s (bands at 8 k-points) to 51 s (bands at 106 k-points) on 16 vCPUs (AMD EPYC), summing to 2.0 min.", "Gaussian-process model of a hybrid's correction to the bands, 4 runs: 1 to 2 s each on 4 vCPUs (AMD EPYC), summing to 7 s.", "HSE06+SOC single point with band energies, 3 runs (10 atoms, 18 k-points, light settings): from 69 s (bands at 12 k-points) to 84 s (bands at 18 k-points) on 32 vCPUs, summing to 3.7 min.", "r²SCAN+SOC single point with band energies, 3 runs (10 atoms, 45 k-points): from 79 s (bands at 82 k-points) to 94 s (bands at 81 k-points) on 16 vCPUs (Intel Xeon), summing to 4.4 min.", "BoltzTraP2, band interpolation and Boltzmann transport, 3 runs (10 atoms, 9 bands): from 12 s (363 irreducible k-points) to 18 s (228 irreducible k-points) on 4 vCPUs (AMD EPYC), summing to 44 s.", "BoltzTraP2, band interpolation and search for valleys (10 atoms, 9 bands, 125 irreducible k-points): 8 s on 4 vCPUs (AMD EPYC).", "Together these used 3.8 vCPU-hours."]}}